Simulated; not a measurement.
{"material": "amorphous SiO₂/largely crystalline HfO₂ with an oxide layer of 75% Dy and 25% Sc", "family": "dipole layers between amorphous silica and largely crystalline hafnia", "design": {"dopant": "Sc", "codopant": "Dy", "share": 75}, "added_cations_1e14_per_cm2": {"Dy": 5.44, "Sc": 1.81}, "method": "Learned potentials made this structure. NEP89 quenched the two films, and PET-MAD relaxed them, and then, with every mass set to 25 u, melted the middle of the stack at 5000 K, held it at 3200 K for 4.5 ps, cooled it to 1400 K in 9 ps and then to 100 K, and relaxed it. r²SCAN in our DFT code at 500 eV (PAW, Γ point, dipole correction) then relaxed it for up to 12 steps, towards 0.12 eV/Å. Atoms tagged 0 stayed where the potentials put them, and those tagged 2 moved as one body. The undoped stacks' and crystalline oxides' values were calculated beforehand in our DFT code, with the same PAW files. A threshold shift is the vacuum step of a blank, which is the same stack with a layer of HfO₂, less this stack's. The learned potential is poor for open 4f shells, so it melted Y in place of Dy, and only the DFT relaxation tells the two apart. There Dy is trivalent, with its 4f electrons held in the core, so their levels are left out of the gap.", "check_against_measurements": "This method missed its check: for six elements, differences between mean shifts were 0.32 V off, where 0.25 was allowed and predicting no change gives 0.44. That supports a large change's direction, and not its size. The other quantities are unchecked. Measured with Dy alone, in other stacks: about −0.25 V from a 1 nm cap, of which an unknown share reached the interface (Van Elshocht et al., Journal of Vacuum Science and Technology B 27, 209, 2009). Measured with Sc alone, in other stacks: −0.05 V for a whole film of its oxide, with fixed charge taken out (Adachi et al., ECS Transactions 11(4), 157, 2007).", "limits": "There is no silicon channel, gate metal or fixed charge, and the layer was put at the interface by hand. The potentials have no explicit long-range electrostatics. PET-MAD's energies favour large dipoles more than r²SCAN's do, so it probably exaggerates differences between layers. The slab's free faces can set its gap. The melt's height is fixed by an assumed volume for each oxide, which the added thickness mostly repeats.", "note": "This is one small glass. Its step scatters from glass to glass by 0.6 to 1.2 V, depending on the layer, so only the mean of many is a prediction. A state's shares are as our DFT code divides it among the atoms, and another division would give other shares.", "caution": "Some of these results are doubtful; see the notes after them.", "zero_of_the_shifts": "The blank only adds HfO₂ to HfO₂, which should shift nothing, yet its vacuum step lies 0.26 ± 0.05 V from that of the stack with no layer, for an unknown cause. So the zero of these shifts is unsure by about that much, and those from the blank were mostly more negative than the measured ones.", "threshold_shift_of_all_cells_V": {"mean": -0.432, "standard_error": 0.078, "cells": 127, "mean_from_the_stack_with_no_layer": -0.169}, "r2SCAN": {"vacuum_step_hafnia_less_silica_eV": -1.967, "slab_gap_eV": 3.64, "highest_filled_state_shares": {"O": 0.94, "Si": 0.02, "Hf": 0.0, "Sc": 0.02, "Dy": 0.01}, "lowest_empty_state_shares": {"O": 0.4, "Si": 0.0, "Hf": 0.6, "Sc": 0.0, "Dy": 0.0}, "threshold_shift_V": 0.69, "largest_force_left_eV_per_angstrom": 0.096, "dopants": {"Dy": {"effective_coordination_number": 5.06, "oxygen_bond_angstrom": 2.255, "share_of_its_oxygens_on_Si": 0.61, "share_of_its_oxygens_on_Hf": 0.57}, "Sc": {"effective_coordination_number": 4.8, "oxygen_bond_angstrom": 2.063, "share_of_its_oxygens_on_Si": 0.75, "share_of_its_oxygens_on_Hf": 0.12}}, "Si_O_Si_bridges": 37, "oxygens_on_one_Si": 22, "O_O_bonds": 0}, "structure_from_the_learned_potentials": {"cell_angstrom": [10.5, 10.5, 29.0], "elements": "O O O O O O Si O Si Si Si O O O O O Si Si Si O O O O O O Si Si Si O O O Si O O O O Si O O O O Si O O O O Si Si O O Si Si O O Si O O O O O Si Si Si Si O O O Si O O O Si O O Hf O O Hf Hf Hf O O O Hf O O O O Hf O O O Hf O O Hf O O O O Hf O Hf O O Hf O O O O O O Hf Hf Hf O Hf Hf O O O Hf Hf O Hf O O O Hf O Hf O O O O O O O O Hf Hf O O Hf O Sc O O O Dy O Dy O Sc O O O Dy O O Dy Dy Dy O", "tags": "01000110010010111010110110011101111010000110111101110000110000011010101022221112112112212212212122211122122221112211111112221112121121212122221111111111111111111111", "positions_angstrom": [[2.609, 7.785, 8.164], [6.98, 5.908, 11.986], [5.663, 5.964, 8.38], [4.306, 8.141, 6.215], [8.296, 1.01, 6.052], [8.416, 7.987, 12.215], [2.032, 9.103, 16.889], [8.242, 5.737, 7.376], [5.286, 4.387, 8.314], [3.17, 1.843, 15.637], [10.488, 8.053, 6.329], [6.395, 3.799, 7.305], [8.327, 1.589, 12.191], [2.153, 3.563, 5.595], [5.124, 3.743, 9.787], [1.141, 9.701, 9.505], [3.89, 2.714, 10.078], [8.825, 5.439, 5.889], [1.263, 8.12, 9.023], [3.838, 4.085, 7.652], [4.135, 1.36, 9.268], [0.296, 4.43, 10.302], [0.274, 1.742, 5.885], [6.411, 3.442, 12.595], [3.771, 2.464, 11.683], [6.728, 1.001, 6.382], [0.624, 3.317, 6.13], [5.405, 9.664, 11.735], [7.714, 6.955, 9.692], [9.152, 10.146, 10.365], [6.477, 1.127, 8.01], [5.449, 0.432, 9.07], [0.116, 6.046, 12.418], [6.044, 0.141, 10.532], [7.548, 2.263, 14.647], [6.797, 8.0, 7.399], [0.904, 3.33, 9.253], [1.538, 8.068, 5.811], [9.853, 0.628, 8.08], [2.889, 5.972, 6.14], [6.051, 10.086, 5.958], [0.995, 5.743, 11.152], [0.238, 0.458, 12.32], [4.785, 4.361, 5.235], [1.425, 2.776, 12.926], [2.46, 3.242, 9.565], [8.374, 1.072, 15.373], [10.349, 0.241, 9.545], [9.567, 6.902, 5.591], [0.314, 1.888, 9.93], [7.786, 2.781, 13.12], [7.288, 7.349, 11.23], [9.976, 4.324, 5.56], [4.895, 9.647, 8.28], [7.15, 6.618, 8.193], [6.222, 2.207, 5.398], [6.052, 10.03, 13.164], [1.149, 7.053, 10.21], [7.487, 4.775, 5.126], [0.604, 3.731, 7.684], [3.409, 4.463, 6.118], [5.507, 8.925, 6.961], [6.265, 3.812, 5.684], [6.198, 4.996, 13.058], [5.915, 8.178, 11.231], [0.049, 7.833, 7.981], [0.596, 9.591, 16.356], [2.859, 7.511, 6.58], [6.933, 5.202, 14.494], [9.984, 9.557, 5.98], [9.043, 3.818, 13.066], [9.77, 0.587, 6.473], [8.898, 3.627, 21.86], [1.905, 8.878, 21.867], [7.148, 10.291, 22.345], [3.648, 1.232, 23.874], [0.161, 4.772, 20.274], [3.044, 3.885, 12.92], [1.835, 3.736, 19.674], [5.4, 2.378, 23.448], [5.659, 1.753, 19.021], [7.103, 4.585, 20.152], [3.654, 8.923, 23.825], [3.864, 0.767, 18.325], [8.855, 10.339, 14.452], [1.902, 6.156, 22.057], [7.151, 6.482, 23.869], [3.446, 9.387, 16.266], [7.15, 5.041, 22.344], [1.901, 3.628, 21.862], [0.374, 2.452, 19.024], [5.403, 3.625, 21.861], [3.65, 10.29, 22.348], [7.201, 7.433, 20.162], [8.9, 8.876, 21.863], [7.15, 6.136, 18.662], [0.152, 6.482, 23.871], [5.399, 0.904, 22.059], [7.151, 1.233, 23.87], [2.004, 10.101, 18.319], [9.052, 3.623, 19.684], [7.234, 0.404, 16.358], [8.899, 2.379, 23.445], [3.652, 3.673, 23.819], [9.079, 10.042, 18.142], [1.902, 7.627, 23.449], [1.901, 0.905, 22.059], [0.15, 1.233, 23.872], [3.652, 6.48, 23.87], [3.669, 4.862, 20.146], [8.579, 7.473, 18.037], [3.763, 10.117, 20.198], [0.15, 10.292, 22.348], [3.651, 5.041, 22.343], [8.997, 8.682, 19.743], [8.793, 4.87, 18.162], [5.215, 3.538, 19.717], [3.606, 6.208, 18.17], [3.354, 2.42, 19.381], [3.507, 7.589, 19.794], [1.958, 7.647, 17.655], [5.401, 7.628, 23.445], [1.9, 2.378, 23.447], [0.15, 8.924, 23.823], [5.343, 8.61, 19.762], [5.473, 7.178, 18.294], [8.281, 2.042, 18.938], [8.9, 0.902, 22.057], [1.784, 8.688, 19.827], [5.399, 8.876, 21.86], [7.178, 0.548, 18.412], [7.186, 9.974, 20.151], [5.401, 6.153, 22.055], [5.409, 9.877, 18.146], [7.148, 8.924, 23.82], [3.878, 6.086, 16.277], [7.15, 3.675, 23.821], [3.316, 3.364, 14.995], [0.148, 3.675, 23.818], [0.15, 5.043, 22.344], [8.901, 7.628, 23.448], [8.901, 6.155, 22.057], [0.176, 7.501, 19.601], [0.234, 0.891, 17.668], [0.147, 9.985, 20.272], [8.871, 10.092, 12.33], [3.806, 9.741, 11.725], [4.544, 1.613, 16.523], [9.6, 1.636, 16.268], [8.757, 8.663, 16.084], [5.444, 4.64, 18.034], [0.018, 6.226, 17.651], [9.801, 6.754, 15.616], [10.251, 2.422, 11.997], [2.451, 5.219, 11.632], [1.903, 4.984, 18.133], [3.166, 0.813, 14.414], [8.98, 6.062, 13.694], [4.639, 5.124, 13.408], [2.044, 1.626, 16.82], [5.096, 4.565, 15.728], [2.386, 0.608, 12.479], [5.455, 9.742, 15.296], [6.806, 8.205, 15.575]]}, "structure_after_r2SCAN": {"cell_angstrom": [10.5, 10.5, 29.0], "elements": "O O O O O O Si O Si Si Si O O O O O Si Si Si O O O O O O Si Si Si O O O Si O O O O Si O O O O Si O O O O Si Si O O Si Si O O Si O O O O O Si Si Si Si O O O Si O O O Si O O Hf O O Hf Hf Hf O O O Hf O O O O Hf O O O Hf O O Hf O O O O Hf O Hf O O Hf O O O O O O Hf Hf Hf O Hf Hf O O O Hf Hf O Hf O O O Hf O Hf O O O O O O O O Hf Hf O O Hf O Sc O O O Dy O Dy O Sc O O O Dy O O Dy Dy Dy O", "tags": "01000110010010111010110110011101111010000110111101110000110000011010101022221112112112212212212122211122122221112211111112221112121121212122221111111111111111111111", "positions_angstrom": [[2.609, 7.785, 8.164], [7.044, 5.842, 12.012], [5.663, 5.964, 8.38], [4.306, 8.141, 6.215], [8.296, 1.01, 6.052], [8.432, 7.972, 12.15], [2.467, 9.092, 16.785], [8.242, 5.737, 7.376], [5.286, 4.387, 8.314], [3.179, 1.907, 15.541], [10.488, 8.053, 6.329], [6.395, 3.799, 7.305], [8.39, 1.517, 12.209], [2.153, 3.563, 5.595], [5.13, 3.754, 9.791], [1.162, 9.715, 9.48], [3.902, 2.725, 10.089], [8.825, 5.439, 5.889], [1.261, 8.129, 9.015], [3.838, 4.085, 7.652], [4.166, 1.346, 9.328], [0.293, 4.451, 10.282], [0.274, 1.742, 5.885], [6.471, 3.304, 12.6], [3.783, 2.504, 11.692], [6.728, 1.001, 6.382], [0.624, 3.317, 6.13], [5.494, 9.568, 11.701], [7.749, 6.891, 9.682], [9.135, 10.119, 10.294], [6.477, 1.127, 8.01], [5.472, 0.416, 9.075], [-0.059, 6.074, 12.372], [6.099, 0.066, 10.516], [7.66, 2.109, 14.678], [6.797, 8.0, 7.399], [0.909, 3.346, 9.248], [1.538, 8.068, 5.811], [9.853, 0.628, 8.08], [2.889, 5.972, 6.14], [6.051, 10.086, 5.958], [0.895, 5.787, 11.165], [0.31, 0.424, 12.15], [4.785, 4.361, 5.235], [1.443, 2.739, 12.878], [2.467, 3.244, 9.578], [8.555, 0.922, 15.323], [10.365, 0.248, 9.541], [9.567, 6.902, 5.591], [0.314, 1.905, 9.901], [7.863, 2.699, 13.157], [7.324, 7.273, 11.21], [9.976, 4.324, 5.56], [4.895, 9.647, 8.28], [7.15, 6.618, 8.193], [6.222, 2.207, 5.398], [6.278, 9.847, 13.106], [1.12, 7.089, 10.223], [7.487, 4.775, 5.126], [0.604, 3.731, 7.684], [3.409, 4.463, 6.118], [5.507, 8.925, 6.961], [6.265, 3.812, 5.684], [6.252, 4.866, 13.019], [5.922, 8.066, 11.19], [0.049, 7.833, 7.981], [1.023, 9.503, 16.217], [2.859, 7.511, 6.58], [6.968, 4.999, 14.485], [9.984, 9.557, 5.98], [9.084, 3.758, 13.119], [9.77, 0.587, 6.473], [9.328, 3.494, 21.736], [2.335, 8.745, 21.742], [7.578, 10.158, 22.221], [4.078, 1.099, 23.75], [0.593, 4.671, 20.147], [2.996, 3.935, 12.9], [2.276, 3.616, 19.56], [5.83, 2.246, 23.324], [6.102, 1.691, 18.698], [7.51, 4.452, 20.023], [4.084, 8.79, 23.701], [4.341, 0.645, 18.128], [9.156, 10.277, 14.374], [2.331, 6.023, 21.933], [7.581, 6.349, 23.745], [3.921, 9.495, 16.269], [7.58, 4.908, 22.22], [2.331, 3.495, 21.738], [0.755, 2.374, 18.982], [5.833, 3.492, 21.737], [4.079, 10.158, 22.224], [7.633, 7.267, 20.041], [9.33, 8.742, 21.739], [7.566, 5.987, 18.525], [0.581, 6.349, 23.747], [5.828, 0.771, 21.935], [7.58, 1.1, 23.746], [2.386, 10.092, 18.199], [9.482, 3.494, 19.586], [7.454, 0.069, 16.234], [9.329, 2.246, 23.321], [4.081, 3.54, 23.695], [9.456, 9.836, 18.031], [2.332, 7.494, 23.325], [2.33, 0.772, 21.934], [0.579, 1.1, 23.748], [4.082, 6.347, 23.746], [4.094, 4.726, 20.052], [8.998, 7.322, 17.908], [4.173, 9.983, 20.065], [0.58, 10.159, 22.224], [4.08, 4.908, 22.219], [9.425, 8.499, 19.626], [9.21, 4.712, 18.037], [5.615, 3.397, 19.594], [4.05, 6.109, 18.05], [3.777, 2.266, 19.281], [3.944, 7.462, 19.687], [2.438, 7.623, 17.537], [5.831, 7.495, 23.321], [2.33, 2.245, 23.323], [0.579, 8.791, 23.699], [5.771, 8.479, 19.653], [5.928, 7.099, 18.138], [8.74, 1.798, 19.07], [9.33, 0.77, 21.933], [2.24, 8.618, 19.678], [5.828, 8.743, 21.736], [7.628, 0.402, 18.31], [7.59, 9.832, 20.035], [5.831, 6.02, 21.931], [5.847, 9.747, 18.065], [7.578, 8.791, 23.696], [4.326, 6.011, 16.165], [7.58, 3.542, 23.697], [3.248, 3.441, 14.939], [0.577, 3.542, 23.694], [0.58, 4.91, 22.22], [9.331, 7.495, 23.324], [9.331, 6.022, 21.933], [0.633, 7.401, 19.447], [0.531, 0.818, 17.673], [0.566, 9.882, 20.125], [8.949, 10.027, 12.246], [3.915, 9.7, 11.809], [4.579, 1.877, 16.446], [9.658, 1.464, 16.381], [9.38, 8.58, 15.99], [5.792, 4.542, 17.942], [0.448, 6.063, 17.538], [10.259, 6.65, 15.556], [10.276, 2.409, 11.962], [2.347, 5.307, 11.707], [2.367, 4.874, 18.024], [3.168, 0.862, 14.353], [8.903, 6.132, 13.811], [4.698, 5.021, 13.33], [2.037, 1.675, 16.67], [5.247, 4.217, 15.676], [2.452, 0.617, 12.409], [6.009, 9.179, 15.12], [7.607, 7.808, 15.052]]}, "notes_on_the_results": {"known_limit": "Where our DFT code holds a lanthanide's 4f shell in the core, it uses pslibrary's PAW files with an added f projector. That projector was set by agreement with VASP, so a repeat in VASP isn't wholly independent. "}, "run_times": ["melt and quench of 2 cells with the learned potential PET-MAD, 64 runs (164 atoms): 2,870 to 5,125 s each on 4 vCPUs (AMD EPYC).", "r²SCAN relaxation in our DFT code, 128 runs (164 atoms): 122 to 1,159 s each on 16 vCPUs (AMD EPYC, Intel Xeon).", "HSE06 single point in our DFT code, 4 runs (164 atoms): 461 to 818 s each on 16 vCPUs (AMD EPYC, Intel Xeon)."]}